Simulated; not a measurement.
{"formula": "LaY3B24", "space_group": "P4/mmm", "property": "electric field gradients and quadrupole couplings", "method": {"name": "r²SCAN", "program": "dft", "known_error": "In our tests on 74 crystals, 83 quadrupole couplings of various elements lay typically 10% from the measured ones, and within 25% four times in five, though small ones can be far off."}, "notes": ["The gradients are for atoms at rest. Vzz is the tensor's principal value of largest size. A coupling is the size of eQVzz/h, for the isotope's tabulated quadrupole moment Q (Stone, IAEA, INDC(NDS)-0833, 2021). A site's number counts its element's sites in the structure's order."], "caution": "Some of these results are doubtful; see the notes after them.", "values": {"sites": {"La": {"Vzz_1e21_V_per_m2": null}, "Y1": {"Vzz_1e21_V_per_m2": null}, "Y2": {"Vzz_1e21_V_per_m2": -0.16, "asymmetry": 0.0}, "B1": {"Vzz_1e21_V_per_m2": -0.92, "asymmetry": 0.0, "Vzz_axis": "along c (towards a neighbouring B)", "isotope": "11B", "quadrupole_coupling_size_MHz": 0.904, "highest_NQR_line_MHz": 0.452}, "B2": {"Vzz_1e21_V_per_m2": -1.21, "asymmetry": 0.0, "Vzz_axis": "along c (towards a neighbouring B)", "isotope": "11B", "quadrupole_coupling_size_MHz": 1.19, "highest_NQR_line_MHz": 0.593}, "B3": {"Vzz_1e21_V_per_m2": -1.2, "asymmetry": 0.0, "Vzz_axis": "along c (towards a neighbouring B)", "isotope": "11B", "quadrupole_coupling_size_MHz": 1.18, "highest_NQR_line_MHz": 0.591}, "B4": {"Vzz_1e21_V_per_m2": -1.22, "asymmetry": 0.0, "Vzz_axis": "along c (towards a neighbouring B)", "isotope": "11B", "quadrupole_coupling_size_MHz": 1.2, "highest_NQR_line_MHz": 0.6}, "B5": {"Vzz_1e21_V_per_m2": -1.2, "asymmetry": 0.02, "Vzz_axis": "at right angles to c (towards a neighbouring B)", "isotope": "11B", "quadrupole_coupling_size_MHz": 1.18, "highest_NQR_line_MHz": 0.591}, "B6": {"Vzz_1e21_V_per_m2": -1.09, "asymmetry": 0.01, "Vzz_axis": "at right angles to c (towards a neighbouring B)", "isotope": "11B", "quadrupole_coupling_size_MHz": 1.07, "highest_NQR_line_MHz": 0.535}}}, "structure": {"cell": {"a": 4.106, "c": 16.426}, "sites": [["La", "1a", 0, 0, 0], ["Y", "1b", 0, 0, 0.5], ["Y", "2g", 0, 0, 0.2469], ["B", "2h", 0.5, 0.5, 0.0507], ["B", "2h", 0.5, 0.5, 0.2017], ["B", "2h", 0.5, 0.5, 0.3008], ["B", "2h", 0.5, 0.5, 0.4504], ["B", "8t", 0.1991, 0.5, 0.3756], ["B", "8t", 0.1992, 0.5, 0.1269]], "relaxed_in": "r²SCAN", "starting_structure": "a guess, made by putting other elements into another crystal's structure, and relaxing or resizing it with learned potentials"}, "ground_state": {"method": "r²SCAN", "program": "dft", "energy_above_hull_meV_per_atom": 10, "magnetic_order": "none"}, "notes_on_the_results": {"notes": ["In 10²¹ V/m², Vzz comes out as +0.1 (asymmetry 0.00) at La and +0.02 (asymmetry 0.00) at Y1. That isn't given as a value, since it changes much with the k-points.", "By Löwdin's projections, B2's p orbital along the axis of Vzz holds 0.94 electrons, and the two across it 0.80 each on average; B3's p orbital along the axis of Vzz holds 0.93 electrons, and the two across it 0.80 each on average; B4's p orbital along the axis of Vzz holds 0.93 electrons, and the two across it 0.80 each on average. These counts move charge from anions to cations, so they compare only between sites with like neighbours, and to about 0.03 electron. In our tests an imbalance of under 0.2 electron followed the gradient poorly.", "At Y2, a coarser mesh of k-points may change the gradient by up to a quarter, or by 0.04 × 10²¹ V/m² where it is small."]}, "run_times": {"this_property": ["r²SCAN single point with electric field gradients (28 atoms, 392 k-points): 9 s on 16 vCPUs (AMD EPYC).", "r²SCAN single point with electric field gradients (28 atoms, 196 k-points): 17 s on 4 vCPUs (AMD EPYC).", "r²SCAN single point (28 atoms, 324 k-points): 9 s on 16 vCPUs (AMD EPYC).", "Together these used 5.9 vCPU-minutes."]}}